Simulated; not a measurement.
{"formula": "SrCu2", "space_group": "I4_1/amd", "property": "electric field gradients and quadrupole couplings", "method": {"name": "r²SCAN", "program": "dft", "known_error": "In our tests on 74 crystals, 83 quadrupole couplings of various elements lay typically 10% from the measured ones, and within 25% four times in five, though small ones can be far off."}, "notes": ["The gradients are for atoms at rest. Vzz is the tensor's principal value of largest size. A coupling is the size of eQVzz/h, for the isotope's tabulated quadrupole moment Q (Stone, IAEA, INDC(NDS)-0833, 2021)."], "caution": "Some of these results are doubtful; see the notes after them.", "structure": {"origin_choice": 2, "cell": {"a": 4.249, "c": 14.618}, "sites": [["Sr", "4a", 0, 0.75, 0.125], ["Cu", "8e", 0, 0.25, 0.2917]], "relaxed_in": "r²SCAN", "starting_structure": "a calculated one from the Alexandria database"}, "values": {"sites": {"Sr": {"Vzz_1e21_V_per_m2": 1.76, "asymmetry": 0.0, "isotope": "87Sr", "quadrupole_coupling_size_MHz": 13.0, "highest_NQR_line_MHz": 2.16}, "Cu": {"Vzz_1e21_V_per_m2": 4.35, "asymmetry": 0.1, "Vzz_axis": "at right angles to c", "isotope": "63Cu", "quadrupole_coupling_size_MHz": 23.1, "highest_NQR_line_MHz": 11.6}}}, "ground_state": {"method": "r²SCAN", "program": "dft", "energy_above_hull_meV_per_atom": 36, "magnetic_order": "none"}, "notes_on_the_results": {"notes": ["Among the atoms of Cu, Vzz lies along 2 different directions.", "By Löwdin's projections, Cu's d orbitals hold 9.80 electrons, and dxy + dx²−y² − (dxz + dyz)/2 − dz² is −0.01, with z along the axis of Vzz. These counts move charge from anions to cations, so they compare only between sites with like neighbours, and to about 0.03 electron. A positive imbalance makes Vzz more positive, but uneven p orbitals, which aren't counted, often outweigh it.", "At Sr, a coarser mesh of k-points may change the gradient by up to a quarter, or by 0.04 × 10²¹ V/m² where it is small."]}, "run_times": {"this_property": ["r²SCAN single point with electric field gradients (6 atoms, 3,087 k-points): 11 s on 16 vCPUs (AMD EPYC).", "r²SCAN single point with electric field gradients (6 atoms, 1,728 k-points): 23 s on 4 vCPUs (AMD EPYC).", "r²SCAN single point (6 atoms, 800 k-points): 19 s on 4 vCPUs (AMD EPYC).", "Together these used 5.7 vCPU-minutes."]}}